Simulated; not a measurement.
{"film": "amorphous Si₄O₅N₂", "guest": "Ag", "method": "Plane-wave PAW DFT in our DFT code, at Γ, in fixed periodic cells with one added atom of the guest. Many starts were proposed by a learned potential, and r²SCAN found every structure here, with a cutoff of 330 eV, coarse grids and a held total spin. Energies are single points at those structures, with a free spin and the program's search for lower electronic states, in r²SCAN, r²SCAN+rVV10 and PBEsol at 570 eV, and in HSE06 and DD-PBE0 at 510 eV. (The cutoffs are smooth, and the program's warnings quote their upper ends, 10% higher.) Another method may prefer another site, spin or path than r²SCAN's. DD-PBE0 is PBE0 with 1/ε∞ of exact exchange, here 0.39. A full shell with a wide gap was tested for a magnetic state only in r²SCAN. There is no spin–orbit coupling, and no thermal or zero-point term. A cell's highest filled and lowest empty Kohn–Sham levels are given where they lie at the guest, shifted for its images, which can put them outside the gap.", "cells": "The film is modelled by 6 periodic cells, with no surface, which were chosen from 32 for a low energy, a wide gap and few dangling bonds. First learned NEP potentials quenched them from the melt at a median rate of about 4 K/ps and a chosen density, with springs against gas molecules, and the learned PET-MAD-S 1.6 annealed those. r²SCAN, in an earlier build of our DFT code, then aged each by keeping whichever of over 100 local disturbances lowered it, and r²SCAN+rVV10 relaxed it to zero stress. This record uses 2 of them.", "check_against_measurements": "We found no measured energy of solution or charge level to check these against. Ten ions' bonds in silica, two silicate glasses and As₂Se₃ were a mean of 3.7% from those in X-ray absorption, and mostly too long, which missed our mark of 3%. The measured ions have compensating charges nearby, which these lack, and six are in a glass of another composition.", "known_errors": "Cells scatter by a median 0.14 eV, and in 10 trials another seed's first search moved the stablest energy by a mean of 0.15 eV (each about 6% of a typical one), and at worst by 0.65 eV. In cells four times as large, 9 energies at charge +1 moved by a mean of 0.02 eV (about 1%), 16 at +2 by 0.10 eV (2%), and 10 at higher charges by 0.25 eV (5%), and at worst by 0.53 eV. About a tenth of charged sites have a potential that is centred away from the guest, and can be further off. VASP's r²SCAN, at the same structures, differed from 21 energies of solution by a mean of 0.04 eV (1.5%). A search twice as hard found a site over 0.1 eV lower for 16 of 81 charges, and ended that much higher for 3. Real films have rarer and deeper sites, and other defects, than a few small cells do, and their density may differ.", "film_alone": {"atoms_in_a_cell": {"N": 20, "O": 50, "Si": 40}, "density_g_per_cm3": 2.5, "r²SCAN_permittivity_at_Γ_as_a_median_of_three_cells": {"static": 4.71, "optical": 2.55}, "gap_at_Γ_eV": {"r²SCAN": 4.7, "r²SCAN+rVV10": 4.6, "PBEsol": 4.09, "HSE06": 5.65, "DD-PBE0": 7.7}}, "definitions": "An energy of solution is that of moving one atom from its own crystal (fcc Ag, relaxed in each semilocal method on a dense mesh), or from the vacuum, to the lowest site found in a cell. Any electrons go to or from the middle of that method's gap. A real contact sets another Fermi level, and each eV higher adds the charge × 1 eV, so a negative energy needn't mean that the metal dissolves. A charge is the whole cell's, and needn't be the guest's oxidation state. Its images are corrected by Kumagai and Oba's scheme. Charges from −1 to +2 were tried. A learned potential relaxed over 100 starts in a cell, in its voids and its bonds, and at each charge r²SCAN relaxed the lowest few and some others. The guest replaces no atom, so a slow reaction with the film could end lower. A charge has values only if r²SCAN leaves no loose electron, hole or spin in the film in at least half of the cells, though the film's own bonds may take up or give a pair of electrons. A level under 0 or over the gap lies in a band. Two of the film's atoms count as bonded up to 0.33 Å over their covalent radii's sum, unless both are Si, Ge, B or P and they share two or more N, O or C neighbours. A bond is listed as broken or made only if their distance also changes by over 0.5 Å, and a metal's contacts with metals, Si or Ge aren't listed.", "stablest_charge_at_mid-gap": {"r²SCAN": "0", "r²SCAN+rVV10": "0", "PBEsol": "+1", "HSE06": "+1", "DD-PBE0": "+1"}, "its_mean_energy_of_solution_eV": {"from_its_crystal": {"r²SCAN": 1.68, "r²SCAN+rVV10": 1.62, "PBEsol": 1.92}, "from_the_free_atom": {"r²SCAN": -1.19, "r²SCAN+rVV10": -1.55, "PBEsol": -1.17, "HSE06": -0.83, "DD-PBE0": -1.05}}, "references'_moments_μB": {"the_free_atom": 1.0}, "mean_charge_levels_over_the_valence_edge_eV": {"r²SCAN": {"+2/+1": -0.68, "+1/0": 2.25, "0/−1": 2.83}, "r²SCAN+rVV10": {"+2/+1": -0.66, "+1/0": 2.25, "0/−1": 2.83}, "PBEsol": {"+2/+1": -0.83, "+1/0": 2.15, "0/−1": 2.27}, "HSE06": {"+2/+1": -0.24, "+1/0": 3.07, "0/−1": 3.44}, "DD-PBE0": {"+2/+1": 0.78, "+1/0": 4.28, "0/−1": 4.68}}, "methods_agree_on": {"the_stablest_charge": false, "the_sign_from_its_crystal": true, "the_sign_from_the_free_atom": true}, "by_charge": {"−1": {"mean_from_its_crystal_eV": {"r²SCAN": 2.16, "r²SCAN+rVV10": 2.14, "PBEsol": 2.25}, "mean_from_the_free_atom_eV": {"r²SCAN": -0.71, "r²SCAN+rVV10": -1.03, "PBEsol": -0.83, "HSE06": 0.02, "DD-PBE0": 0.21}, "r²SCAN_lowest_sites": {"cell 1": {"from_its_crystal_eV": 2.47, "charge_correction_in_that_eV": 0.22, "film's_bonds_changed": {"broken": {"Si–N": 1}, "made": {"Si–Si": 1}}, "neighbours_Å": "N 2.14, N 2.47, O 2.65", "guest's_Bader_charge_e": 0.57, "cell's_moment_μB": 0, "atoms_within_3.6_Å_of_the_guest_xyz": "N -0.32 -1.69 1.27; N -0.52 1.21 -2.09; O -2.16 1.54 -0.07; N 0.66 -1.68 -2.27; Si -0.05 -0.28 -2.97; Si -1.44 -2.70 0.59; O -0.01 0.14 3.14; Si -2.22 1.46 -1.68; Si -0.55 -1.39 2.93; O -2.86 0.31 2.13"}, "cell 2": {"from_its_crystal_eV": 1.86, "charge_correction_in_that_eV": 0.37, "film's_bonds_changed": {"broken": {"Si–N": 1}}, "neighbours_Å": "N 2.08, Si 2.24", "guest's_Bader_charge_e": -0.07, "cell's_moment_μB": 0, "highest_filled_level": {"over_the_film's_valence_edge_eV": 1.9, "share_on_the_guest": 0.36}, "atoms_within_3.6_Å_of_the_guest_xyz": "N 1.10 1.64 -0.66; Si -1.62 -1.51 -0.32; Si 0.06 2.00 -1.90; Si 2.19 1.89 0.57; O 2.46 0.68 1.65; O -0.97 2.81 1.12; O 0.36 -3.08 0.79; O -2.16 -2.16 1.13; N -1.35 -2.42 -1.86; N -1.23 1.21 -2.86; N -3.19 -0.98 -1.00; O -2.03 0.17 2.85"}}}, "0": {"mean_from_its_crystal_eV": {"r²SCAN": 1.68, "r²SCAN+rVV10": 1.62, "PBEsol": 2.03}, "mean_from_the_free_atom_eV": {"r²SCAN": -1.19, "r²SCAN+rVV10": -1.55, "PBEsol": -1.06, "HSE06": -0.59, "DD-PBE0": -0.63}, "r²SCAN_lowest_sites": {"cell 1": {"from_its_crystal_eV": 1.77, "film's_bonds_changed": {"broken": {"Si–N": 1, "Si–O": 1}, "made": {"Si–O": 1}}, "neighbours_Å": "N 2.15, N 2.43, O 2.68", "guest's_Bader_charge_e": 0.59, "cell's_moment_μB": 1.0, "atoms_within_3.6_Å_of_the_guest_xyz": "N -0.33 -1.74 1.21; N -0.65 1.19 -2.01; O -2.30 1.37 0.05; N 0.53 -1.71 -2.20; Si -0.18 -0.31 -2.89; O 0.11 0.14 2.99; Si -2.36 1.40 -1.58; Si -1.54 -2.72 0.64; Si -0.41 -1.40 2.85; O 2.71 1.94 1.30"}, "cell 2": {"from_its_crystal_eV": 1.59, "film's_bonds_changed": {"broken": {"Si–N": 1}}, "neighbours_Å": "N 2.17, Si 2.46, O 2.64, O 2.70", "guest's_Bader_charge_e": 0.4, "cell's_moment_μB": 1.0, "guest's_Hirshfeld_moment_μB": 0.3, "highest_filled_level": {"over_the_film's_valence_edge_eV": 1.31, "share_on_the_guest": 0.32}, "lowest_empty_level": {"over_the_film's_valence_edge_eV": 2.41, "share_on_the_guest": 0.32}, "atoms_within_3.6_Å_of_the_guest_xyz": "N -1.97 0.76 -0.48; Si 0.73 2.12 0.99; O 2.07 -0.70 1.48; O 1.75 -1.96 -0.63; O -1.13 -2.55 0.95; Si -3.04 -0.53 -0.38; O 1.22 1.58 2.44; Si -2.01 1.99 -1.61; N 0.03 -1.75 -2.78; O -0.56 2.23 -2.37; O 1.91 2.75 0.09; Si 2.91 -1.72 0.51; Si 1.65 -2.14 -2.25; Si 2.25 0.38 2.70; O -3.20 -1.03 1.18"}}}, "+1": {"mean_from_its_crystal_eV": {"r²SCAN": 1.78, "r²SCAN+rVV10": 1.67, "PBEsol": 1.92}, "mean_from_the_free_atom_eV": {"r²SCAN": -1.09, "r²SCAN+rVV10": -1.5, "PBEsol": -1.17, "HSE06": -0.83, "DD-PBE0": -1.05}, "r²SCAN_lowest_sites": {"cell 1": {"from_its_crystal_eV": 1.54, "charge_correction_in_that_eV": 0.33, "film's_bonds_changed": "none", "neighbours_Å": "N 2.24, N 2.44, O 2.70", "guest's_Bader_charge_e": 0.64, "cell's_moment_μB": 0, "lowest_empty_level": {"over_the_film's_valence_edge_eV": 3.57, "share_on_the_guest": 0.4}, "atoms_within_3.6_Å_of_the_guest_xyz": "N -0.86 -1.53 1.39; N -0.70 1.11 -2.05; O -2.26 1.47 0.01; N 0.44 -1.75 -2.17; Si -0.26 -0.38 -2.95; O 0.37 -0.02 3.05; Si -2.38 1.37 -1.62; Si -1.69 -2.85 0.61; Si -0.35 -1.45 3.07; Si -2.50 -1.14 2.09; O 2.71 1.79 1.41"}, "cell 2": {"from_its_crystal_eV": 2.02, "charge_correction_in_that_eV": 0.32, "film's_bonds_changed": "none", "neighbours_Å": "N 2.26, O 2.31, O 2.50", "guest's_Bader_charge_e": 0.69, "cell's_moment_μB": 0, "atoms_within_3.6_Å_of_the_guest_xyz": "N 1.07 -1.96 -0.34; O -0.02 1.07 2.05; O -2.32 0.52 -0.75; Si 1.32 -1.50 -2.00; O -0.07 -1.42 2.49; O -0.12 -1.05 -2.67; O 2.28 1.80 -0.20; O -0.01 3.00 0.34; Si -0.70 2.53 1.75; O -2.52 -1.97 -0.22; Si -0.07 0.00 3.28; O 2.62 -0.52 -1.92; Si -3.33 -0.59 -0.11; O -1.15 1.30 -2.91; Si 2.47 -2.24 0.74; Si -2.38 1.63 -1.95; O 2.60 -1.25 1.99; O -2.26 2.21 1.70"}}}, "+2": {"mean_from_its_crystal_eV": {"r²SCAN": 4.8, "r²SCAN+rVV10": 4.63, "PBEsol": 4.79}, "mean_from_the_free_atom_eV": {"r²SCAN": 1.93, "r²SCAN+rVV10": 1.46, "PBEsol": 1.71, "HSE06": 2.23, "DD-PBE0": 2.01}, "r²SCAN_lowest_sites": {"cell 1": {"from_its_crystal_eV": 4.51, "charge_correction_in_that_eV": 1.16, "film's_bonds_changed": {"broken": {"Si–N": 1}, "made": {"Si–O": 1}}, "neighbours_Å": "N 2.15, N 2.45, O 2.67", "guest's_Bader_charge_e": 0.74, "cell's_moment_μB": 1.0, "guest's_Hirshfeld_moment_μB": 0.16, "lowest_empty_level": {"over_the_film's_valence_edge_eV": -0.68, "share_on_the_guest": 0.17}, "atoms_within_3.6_Å_of_the_guest_xyz": "N -0.46 -1.69 1.25; N -0.74 1.14 -2.04; O -2.29 1.38 0.06; N 0.38 -1.70 -2.21; O 0.10 0.16 2.98; Si -0.31 -0.33 -2.98; Si -2.42 1.38 -1.58; Si -1.64 -2.79 0.61; Si -0.47 -1.35 2.98; O 2.64 1.92 1.37"}, "cell 2": {"from_its_crystal_eV": 5.09, "charge_correction_in_that_eV": 1.15, "film's_bonds_changed": "none", "neighbours_Å": "N 2.27, O 2.32, O 2.44", "guest's_Bader_charge_e": 0.71, "cell's_moment_μB": 1.0, "guest's_Hirshfeld_moment_μB": 0.02, "atoms_within_3.6_Å_of_the_guest_xyz": "N 1.15 -1.92 -0.35; O 0.08 1.12 2.03; O -2.25 0.56 -0.78; O 0.03 -1.37 2.47; Si 1.39 -1.45 -2.02; O -0.04 -1.00 -2.68; O 2.38 1.85 -0.21; O 0.09 3.06 0.33; O -2.45 -1.93 -0.23; Si -0.61 2.57 1.74; Si 0.02 0.05 3.26; Si -3.26 -0.54 -0.12; O 2.70 -0.47 -1.93; O -1.07 1.34 -2.93; Si 2.52 -2.18 0.73; Si -2.30 1.68 -1.97; O -2.16 2.25 1.68; O 2.71 -1.20 1.98; Si 0.55 -3.55 0.08"}}}}, "notes_on_the_results": {"doubts": ["At charge 0 in cell 1, in r²SCAN, r²SCAN+rVV10, PBEsol, HSE06 and DD-PBE0, much of the spin lies in the film, away from the guest.", "At charge +2 in cell 2, in r²SCAN, r²SCAN+rVV10, PBEsol, HSE06 and DD-PBE0, a hole lies in the film, or in a new bond between its anions."]}, "run_times": ["the guest's starting places, by geometry alone, 2 runs: 8 s each on 4 vCPUs (AMD EPYC 9755).", "relaxations with a learned potential, and not DFT, 16 runs (111 atoms): 4 to 27 s each on one shared H100.", "relaxations at each charge, in r²SCAN at the searches' cutoff, in our DFT code, 2 runs (111 atoms): 67 to 84 s each on one H100.", "single points in r²SCAN, then r²SCAN+rVV10, then PBEsol, with the search for lower states, in our DFT code, 10 runs (110 to 111 atoms): 59 to 264 s each on 8 vCPUs (AMD EPYC, AMD EPYC 9755).", "single points in HSE06, then DD-PBE0, with the search for lower states, in our DFT code, 2 runs (110 atoms): 13 s each on one H200.", "relaxations at each charge, in r²SCAN at the searches' cutoff, in our DFT code (111 atoms): 258 s on 4 vCPUs (AMD EPYC 9755).", "single points in HSE06, then DD-PBE0, with the search for lower states, in our DFT code, 8 runs (111 atoms): 16 to 43 s each on one H100.", "relaxations of the film with the guest taken out, in r²SCAN at the searches' cutoff, in our DFT code, 2 runs (110 atoms): 297 to 416 s each on 4 vCPUs (AMD EPYC 9755).", "the free atom in r²SCAN, in our DFT code (1 atoms): 19 s on 8 vCPUs (AMD EPYC).", "the free atom in r²SCAN+rVV10, in our DFT code (1 atoms): 20 s on 8 vCPUs (AMD EPYC).", "the free atom in PBEsol, in our DFT code (1 atoms): 10 s on 8 vCPUs (AMD EPYC).", "the free atom in HSE06, in our DFT code (1 atoms): 25 s on 8 vCPUs (AMD EPYC).", "the free atom in DD-PBE0, in our DFT code (1 atoms): 73 s on 8 vCPUs (AMD EPYC 9755).", "the guest's own crystal, relaxed in r²SCAN, in our DFT code (1 atoms): 9 s on 8 vCPUs (AMD EPYC).", "the guest's own crystal, relaxed in r²SCAN+rVV10, in our DFT code (1 atoms): 10 s on 8 vCPUs (AMD EPYC).", "the guest's own crystal, relaxed in PBEsol, in our DFT code (1 atoms): 7 s on 8 vCPUs (AMD EPYC)."]}